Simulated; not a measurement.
{"formula": "NaMnZrS3", "space_group": "Cmcm", "property": "band gap", "method": {"name": "HSE06, without phonons or spin–orbit coupling", "program": "dft", "known_error": "In our tests HSE06 and r²SCAN disagreed on which magnets are half-metals, as on Co₂MnSi and Co₂FeSi, and we have no test of one spin's gap against measurement."}, "notes": ["HSE06 exaggerates a metal's splitting of the spins, and can make a half-metal of one that really has no such gap, or no moments.", "The calculation keeps the crystal's symmetry, so it could miss a gap that needs orbitals or charges to order, or atoms to pair.", "The remaining notes are on the crystal's structure and ground state.", "Without a U, r²SCAN can turn an insulating sulfide or selenide with moments into a metal, as r²SCAN did GaV₄S₈ in our tests, though most such metals had no gap in HSE06 either.", "r²SCAN can give a metal moments that are too large, or that the real one lacks, and can choose the wrong order."], "caution": "The crystal's structure or ground state is in some doubt; see the notes after the results.", "values": {"band_gap_eV": 0.0, "gap_of_one_spin_eV": 1.87}, "structure": {"cell": {"a": 3.768, "b": 13.127, "c": 9.939}, "sites": [["Na", "4c", 0, 0.256, 0.25], ["Mn", "4c", 0, 0.5349, 0.25], ["Zr", "4a", 0, 0, 0], ["S", "4c", 0, 0.9254, 0.25], ["S", "8f", 0, 0.368, 0.5563]], "relaxed_in": "r²SCAN", "starting_structure": "a calculated one from the Alexandria database"}, "ground_state": {"method": "r²SCAN", "program": "dft", "energy_above_hull_meV_per_atom": 76, "band_gap_eV": 0.0, "magnetic_order": "ferromagnetic", "kind_of_order_is_decided_in_this_method": false}, "notes_on_the_results": {"notes": ["It is a half-metal in HSE06: the majority spin has a gap of 1.87 eV, with the Fermi level about 1.4 eV above the gap's lower edge.", "In r²SCAN it is a half-metal too.", "The remaining notes are on the crystal's structure and ground state.", "The magnetic order is undecided, since the lowest states are too close to rank with confidence."]}, "run_times": {"this_property": ["HSE06 single point with band energies (12 atoms, 80 k-points, bands at 7 k-points, spin-polarised): 42 s on 16 vCPUs (AMD EPYC).", "HSE06 single point with band energies (12 atoms, 80 k-points, bands at 7 k-points, spin-polarised): 66 s on 32 vCPUs (Intel Xeon).", "PBEsol+U single point, 2 runs (12 atoms, 12 k-points, spin-polarised): 9 to 10 s each on 4 vCPUs (Intel Xeon).", "PBEsol+U search for the lowest filling of the orbitals (12 atoms, 12 k-points, spin-polarised, light settings): 9 s on 4 vCPUs (Intel Xeon).", "Together these used 48 vCPU-minutes."]}}